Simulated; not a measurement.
{"fragment": "SiH2Cl2", "formula": "SiH2Cl2", "face": "Mo₅Si₃(110)", "about": "Part of a network of reactions for the thermal atomic layer deposition of Mo5Si3 on itself. The slab was cut from the crystal at rev-vdW-DF2's lattice (a = 9.661, c = 4.905 Å), and is 6.8 Å thick, with its lowest 39% of atoms held and Si outermost. In rev-vdW-DF2 it had the lowest surface energy of 18 endings of 3 low-index faces that aren't polar, each in its smallest cell, at chemical potentials midway between those of the film's equilibria with its two neighbouring solids. In rev-vdW-DF2's tests of this slab with Cl, CO and an adatom, a finer k-mesh than the energies' moved an energy of adsorption by up to 0.01 eV (0.7%), a wider cell (where the site was the same) by 0.010 eV (0.5%), and more held layers by 0.11 eV (5.8%), where the percentages are of those energies' mean size.", "method": "Plane-wave PAW DFT. rev-vdW-DF2 made the structures and vibrations, from starts that learned potentials proposed, and r²SCAN+rVV10, optB88-vdW and RPBE are single points on those structures. optB88-vdW is close kin to rev-vdW-DF2, so their agreement shows little, and RPBE has no dispersion, so it binds large fragments too weakly. A star marks what is adsorbed. Each fragment is alone in its cell on a clean face, where a film that grows is crowded and rough. Energies are electronic, with no zero-point energy unless they say so. The slab is Mo30Si24, with its lowest 21 atoms held, in a cell of 1.01 nm² by 22.5 Å, with a dipole correction. Its k-mesh is 2×2 shifted for structures and 3×3 for energies, which are extrapolated from a Gaussian smearing of 0.2 eV. Each energy had a search for lower electronic states. rev-vdW-DF2's also tested for a magnet, and the other methods have spin only where it found one. Free molecules and solids were relaxed in rev-vdW-DF2 too, in cells and meshes of their own, and each method has one cutoff for them and the slab. Atoms count as bonded within 1.22 times the sum of their covalent radii plus 0.1 Å, and hollows of different stacking aren't told apart. Wavenumbers are with the slab held still, so by the reduced mass the stretch of a bond to one of its atoms is too low, by up to about half where that atom is much the lighter.", "search": "The learned potential PET-MAD relaxed 112 starts, which were made by bringing the free molecule down onto the face, and as that could put its centre on the slab, 48 more that were docked. It then tried 64 changes to the lowest. Another learned potential relaxed 144 more starts. DFT relaxed 2 of the proposed structures.", "known_errors": ["Against 9 binding energies of H, O and small molecules on Ru, Rh and Ir, derived from measurements, the mean absolute error was 0.33 eV (29% of the mean size) in rev-vdW-DF2, 0.49 (43%) in r²SCAN+rVV10, 0.33 (29%) in optB88-vdW and 0.29 (25%) in RPBE. In rev-vdW-DF2, all of them were too strong. RPBE's error is mostly that of NH₃ and two alkanes, which it binds too weakly or not at all. In rev-vdW-DF2, 7 differences between them of over 0.2 eV (0.61 on average) were 25% off, and 100% had the right sign. So rev-vdW-DF2 missed our pass mark (0.2 eV and 25%, with differences under 50% off and 85% right in sign). Trends between faces are barely tested. No measured case had a halogen, a precursor or a large ligand, or was on Mo or a compound.", "A random 75 early fragments were searched again, about three times as hard and from another seed. In rev-vdW-DF2 that found a state over 0.1 eV lower (3% of a mean formation energy) in 6 of them, by at most 0.8 eV. The larger ones among them had had about 50 to 65 starts on PET-MAD, where later ones have 112."], "first_starts_that_became_something_else_on_PET-MAD": {"SiHCl2* + H*": 16}, "adsorption_energy_eV": {"reaction": "SiH2Cl2(g) → SiH2Cl2*", "rev-vdW-DF2": -1.37, "r²SCAN+rVV10": -1.5, "optB88-vdW": -1.27, "RPBE": -0.47, "range": "1.03 eV, 89% of their mean size (0.23 eV without RPBE)", "signs": "agree"}, "formation_energy_eV": {"reaction": "2 HCl(g) + SiH4(g) → SiH2Cl2* + 2 H2(g)", "rev-vdW-DF2": -2.96, "r²SCAN+rVV10": -3.16, "optB88-vdW": -2.92, "RPBE": -1.89, "range": "1.27 eV, 46% of their mean size (0.24 eV without RPBE)", "signs": "agree"}, "desorption": {"about": "Whole, by detailed balance with an ideal gas, assuming that every collision sticks with no barrier, on 15 sites a nm². It may react sooner. The adsorbate's atoms vibrate harmonically on a rigid slab, with imaginary modes and those under 50 cm⁻¹ raised to that, which understates the entropy of what is loosely bound.", "°C": [200, 300, 400], "rev-vdW-DF2_zero_point_change_on_adsorbing_eV": -0.03, "free_energy_of_adsorption_at_10_Pa_eV": {"rev-vdW-DF2": [-0.15, 0.1, 0.35], "r²SCAN+rVV10": [-0.27, -0.02, 0.23], "optB88-vdW": [-0.05, 0.2, 0.45], "RPBE": [0.76, 1.01, 1.26]}, "log10_rate_constant_per_s": {"rev-vdW-DF2": [2.3, 4.8, 6.5], "r²SCAN+rVV10": [1.0, 3.7, 5.6], "optB88-vdW": [3.4, 5.7, 7.2], "RPBE": [12.0, 12.8, 13.3], "range": [11.0, 9.1, 7.7], "range_without_RPBE": [2.4, 2.0, 1.6]}}, "in_rev-vdW-DF2": {"bonded": "Si to 2 Mo; H to 1 Mo (×2)", "bonds_to_the_slab_Å": {"Si2–Mo(s)": [2.52, 2.52], "H3–Mo(s)": [1.79], "H4–Mo(s)": [1.79]}, "own_bonds_Å": {"Cl1–Si2": 2.08, "Si2–H3": 1.7, "Si2–H4": 1.7, "Si2–Cl5": 2.08}, "bader_charge_e": -0.46, "bader_charges_e": {"Cl1": -0.73, "Si2": 1.94, "H3": -0.47, "H4": -0.47, "Cl5": -0.73}, "work_function_eV": {"clean": 4.92, "with_it": 5.13}, "d_band_centre_of_the_bonded_atoms_when_clean_eV": -0.32, "largest_move_of_a_slab_atom_Å": 0.22, "wavenumbers_cm-1": "39 46 72 132 132 208 238 442 460 509 516 1038 1076 1604 1613", "poses_and_their_eV_above_it_on_the_structures_mesh": [["Si to 2 Mo; H to 1 Mo (×2)", 0.0], ["Cl to 1 Mo; Si to 1 Mo and 1 Si; H to 1 Mo", 0.5]], "structure_Å": "Cl1 0.00 0.00 2.56; Si2 -0.98 1.31 1.28; H3 -2.43 0.49 0.91; H4 0.47 2.13 0.91; Cl5 -1.96 2.63 2.56; Mo(s) 0.02 2.33 -0.81; Mo(s) -1.97 0.29 -0.81"}, "run_times": ["a search for a fragment's poses with the learned potential PET-MAD (59 atoms): 661 s on 16 vCPUs (Intel Xeon).", "relaxations with a learned potential, and not DFT (59 atoms): 17 s on one shared H100.", "rev-vdW-DF2 relaxation of a slab, 3 runs (54 to 59 atoms): 20 to 74 s each on 16 vCPUs (AMD EPYC, Intel Xeon).", "rev-vdW-DF2 single point on a slab, with a search for lower electronic states, 3 runs (54 to 59 atoms): 14 to 163 s each on 16 vCPUs (AMD EPYC, Intel Xeon).", "r²SCAN+rVV10 single point on a slab, with a search for lower electronic states, 2 runs (54 to 59 atoms): 105 to 137 s each on 16 vCPUs (Intel Xeon).", "optB88-vdW single point on a slab, with a search for lower electronic states, 2 runs (54 to 59 atoms): 19 to 44 s each on 16 vCPUs (AMD EPYC).", "RPBE single point on a slab, with a search for lower electronic states, 2 runs (54 to 59 atoms): 16 to 72 s each on 16 vCPUs (AMD EPYC, Intel Xeon).", "rev-vdW-DF2 force constants of an adsorbate by finite differences in the DFT code (59 atoms): 359 s on 16 vCPUs (Intel Xeon)."]}